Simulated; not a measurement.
{"formula": "HfNi6Ge4", "space_group": "P-6m2", "property": "electric field gradients and quadrupole couplings", "method": {"name": "r²SCAN", "program": "our DFT code", "known_error": "In our tests on 74 crystals, 83 quadrupole couplings of various elements lay typically 10% from the measured ones, and within 25% four times in five, though small ones can be far off."}, "notes": ["The gradients are for atoms at rest. Vzz is the tensor's principal value of largest size. A coupling is the size of eQVzz/h, for the isotope's tabulated quadrupole moment Q (Stone, IAEA, INDC(NDS)-0833, 2021). A site's number counts its element's sites in the structure's order.", "Spin–orbit coupling is left out, which can move the gradients at and beside Hf. In our tests it moved some heavy elements' by next to nothing, and Bi's in Bi₂Se₃ by over half."], "caution": "Some of these results are doubtful; see the notes after them.", "structure": {"cell": {"a": 6.747, "c": 3.617}, "sites": [["Hf", "1a", 0, 0, 0], ["Ni", "3j", 0.5358, 0.4642, 0], ["Ni", "3k", 0.2016, 0.7984, 0.5], ["Ge", "1c", "1/3", "2/3", 0], ["Ge", "3k", 0.8118, 0.1882, 0.5]], "relaxed_in": "r²SCAN", "starting_structure": "a calculated one from the Alexandria database"}, "values": {"sites": {"Hf": {"Vzz_1e21_V_per_m2": -13.4, "asymmetry": 0.0, "isotope": "177Hf", "quadrupole_coupling_size_MHz": 1094, "highest_NQR_line_MHz": 234}, "Ni1": {"Vzz_1e21_V_per_m2": 2.57, "asymmetry": 0.27, "isotope": "61Ni", "quadrupole_coupling_size_MHz": 10.0, "highest_NQR_line_MHz": 5.09}, "Ni2": {"Vzz_1e21_V_per_m2": 1.84, "asymmetry": 0.32, "isotope": "61Ni", "quadrupole_coupling_size_MHz": 7.22, "highest_NQR_line_MHz": 3.68}, "Ge1": {"Vzz_1e21_V_per_m2": -3.83, "asymmetry": 0.0, "Vzz_axis": "along c", "isotope": "73Ge", "quadrupole_coupling_size_MHz": 18.2, "highest_NQR_line_MHz": 3.03}, "Ge2": {"Vzz_1e21_V_per_m2": 8.5, "asymmetry": 0.34, "Vzz_axis": "at right angles to c", "isotope": "73Ge", "quadrupole_coupling_size_MHz": 40.3, "highest_NQR_line_MHz": 6.65}}}, "ground_state": {"method": "r²SCAN", "program": "our DFT code", "energy_above_hull_meV_per_atom": 33, "magnetic_order": "none"}, "notes_on_the_results": {"notes": ["By Löwdin's projections, Ge1's p orbital along the axis of Vzz holds 1.16 electrons, and the two across it 1.10 each on average; Ge2's p orbital along the axis of Vzz holds 0.95 electrons, and the two across it 1.11 each on average. These counts move charge from anions to cations, so they compare only between sites with like neighbours, and to about 0.03 electron. In our tests an imbalance of under 0.2 electron followed the gradient poorly.", "The gradient at Ni1 and Ni2 is less sure than the known error says. In our repeats of gradients over 0.3 × 10²¹ V/m² that passed our other checks, our DFT code's and VASP's sizes differed by over a quarter at 17 of 48 sites of Ni and 12 of 44 of Ir, against 4% of all others.", "At Hf, Ni1 and Ni2, a coarser mesh of k-points may change the gradient by up to a quarter, or by 0.04 × 10²¹ V/m² where it is small."]}, "run_times": {"this_property": ["Our DFT code, r²SCAN single point with electric field gradients (11 atoms, 1,800 k-points): 30 s on 16 vCPUs (AMD EPYC).", "Our DFT code, r²SCAN single point with electric field gradients (11 atoms, 896 k-points): 55 s on 4 vCPUs (AMD EPYC).", "Our DFT code, r²SCAN single point (11 atoms, 896 k-points): 67 s on 4 vCPUs (AMD EPYC).", "Together these used 16 vCPU-minutes."]}}